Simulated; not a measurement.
{"formula": "RbNi(CN)2Br", "space_group": "I4/mmm", "property": "a calculation that gave no result", "of": {"calculation": "a fit to the energies of spin orders", "settings": {"transition": "Néel"}}, "method": {"name": "a fit to the energies of spin orders, for the crystal as relaxed in r²SCAN", "program": "The DFT code for the ground state"}, "notes": ["The remaining notes are on the crystal's structure and ground state.", "r²SCAN can choose the wrong magnetic order, or give one to a crystal that really has none."], "caution": "The crystal's structure or ground state is in some doubt; see the notes after the results.", "structure": {"cell": {"a": 7.068, "c": 11.517}, "sites": [["Rb", "4d", 0, 0.5, 0.25], ["Ni", "2a", 0, 0, 0], ["Ni", "2b", 0, 0, 0.5], ["C", "8h", 0.183, 0.183, 0], ["N", "8h", 0.2992, 0.2992, 0], ["Br", "4e", 0, 0, 0.2714]], "relaxed_in": "r²SCAN", "starting_structure": "a calculated one from the Materials Project"}, "ground_state": {"method": "r²SCAN", "program": "dft", "energy_above_hull_meV_per_atom": 178, "magnetic_order": "antiferromagnetic"}, "notes_on_the_results": {"notes": ["The script that sets up and analyses its runs stopped with an error, which tells nothing about the crystal or the program.", "The remaining notes are on the crystal's structure and ground state.", "Without a U, the gap in r²SCAN of a compound with moments on an open d shell can be several times too narrow."]}, "run_times": {"this_calculation": ["r²SCAN single point, 2 runs (28 atoms, 25 k-points, spin-polarised): 11 to 15 s each on 16 vCPUs (AMD EPYC).", "r²SCAN single point, 4 runs (28 atoms, 16 k-points, spin-polarised): 17 to 20 s each on 4 vCPUs (AMD EPYC), summing to 75 s.", "UppASD, classical Heisenberg Monte Carlo temperature scan with the model's ground state, unfinished (2 spins and 4 couplings per cell, supercells of some thousands of spins): 56 s on 16 vCPUs (AMD EPYC).", "Together these used 27 vCPU-minutes."]}}